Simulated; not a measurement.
{"what": "Modifying a surface, as before an etch: added HF, on β-Si₃N₄(0001) with 6.0 NH₂ and 6.0 NH per nm²", "coverage": "6 HF molecules in the cell, which is 4.0 per nm², or 2 for each (1×1) cell of the unreconstructed face", "series": "The coverage changes, through 1, 2, 4, 6 and 8 in the cell.", "method": "Plane-wave PAW DFT in our DFT code, with a smooth cutoff centred on 570 eV, a Γ-centred 2×2 mesh, a dipole correction, and Gaussian smearing of 0.02 eV, extrapolated to zero. Slabs and gases were relaxed in r²SCAN+rVV10. RPBE, rev-vdW-DF2 and HSE06 are single points on the r²SCAN+rVV10 structures and lattice, and of those only rev-vdW-DF2 has dispersion. The cell keeps the untreated lattice, so a modified layer can be strained. Energies have no zero-point, thermal or spin–orbit terms, and none is a barrier. Each slab's energy had a search for lower electronic states, spin-polarised ones included (a lighter one in HSE06). Each gas is the lowest of a few shapes, in each functional's own lowest spin, which needn't be the measured ground state.", "starting_surface": "H₄₅N₆₉Si₄₅, over 149.9 Å². The slab was cut from the bulk crystal, with five atomic planes. Its lowest layers are held at the bulk's places, and their cut bonds are capped with H. Its top was annealed with the learned potential PET-MAD-S 1.6, and r²SCAN+rVV10 then chose among several forms. The crystal's own narrow channels run straight through the slab, to its held back.", "search": "Basin hopping with short anneals, on the learned potentials PET-MAD-XS and PET-MAD-S (1.6), which have no spin, tried 13,137 structures, with the added atoms on the surface, in its bonds and beneath it. The lowest structures at a neighbouring coverage (after a further search) and with other added elements were also tried here, first on a learned potential. The structure shown was missed by this coverage's own search, and found by a further search from a neighbouring coverage's lowest. The surface's own atoms could move, but none was added or lost. A structure didn't count if a molecule had come off (but for a hydride that hydrogen bonds hold), if two like added atoms had bonded, if one lay among the held atoms, or if it stood over 6 Å above the starting top. DFT calculated 23 of them and relaxed 19, with PET-MAD-S choosing the optimiser's steps. The lowest in this cell needn't be the real surface's form, nor one that it can reach.", "known_errors": "This surface's values haven't been checked against measurements. On elemental metals, r²SCAN+rVV10 overbound 14 measured adatoms by a mean 12% of their bonds (0.41 eV), and RPBE erred by 5%. Against nine measured enthalpies of reactions among main-group gases, the bare electronic energies were off by a mean 2% (0.16 eV) in r²SCAN+rVV10, 8% in RPBE, 5% in rev-vdW-DF2 and 2% in HSE06. Against four of tungsten's fluorides, which also lack spin–orbit coupling, r²SCAN+rVV10 overbound by a mean 7% (0.9 eV). Removal energies haven't been checked against measurements, and aren't etch rates. They can jump by several eV between coverages, with how well the hole heals. Of about 1,600 whose remaining atoms another calculation also reached, a fifth were over 10% lower with the rest in its lowest known form. RPBE's removal energies can be far below the others'. In one test each on Si, TiN and HfO₂, relaxing the slabs in RPBE at its own volume raised them by 1, 5 and 19% (up to 0.65 eV), which closed under a fifth of that difference. A second search, twice as hard and from another seed, ended over 0.05 eV a cell above or below the first in 3 of 78 plain overlayers, and in 33 of 76 rebuilt layers. Those 33 differed by a median 3% of the mean reaction energy (0.04 eV), and four by over 10%. On the same structures and one k-point, VASP differed from our DFT code by a mean 0.7% in both 173 reaction energies (0.01 eV) and 100 removal energies (0.03 eV).", "lowest_structure_in_r²SCAN+rVV10": "The added atoms lie on the surface, and break none of its back bonds. Still whole: 0 of the 6 HF. Formed, and still on the surface: 6 NH₃.", "reaction_energies_eV (negative is downhill)": [{"reaction": "HF(g) → HF(surface, split or whole)", "mean_from_the_starting_surface": {"r²SCAN+rVV10": -1.43, "RPBE": -1.19, "rev-vdW-DF2": -1.3, "HSE06": -1.26}, "methods_on_its_sign": "they agree", "mean_from_4_to_6_in_the_cell": {"r²SCAN+rVV10": -1.37, "RPBE": -1.15, "rev-vdW-DF2": -1.25, "HSE06": -1.2}}], "taking_off_an_atom": {"about": "The energy to take one atom of the surface into the gas, alone or with ligands from within 5 Å. PET-MAD-S ranked up to 12 unlike atoms that have enough within that reach, mostly with only their own and the nearest others, and DFT relaxed what the easiest of those left behind. That had no further search, so each value is an upper bound on its reaction's energy in this cell. A lone atom was taken from a modified site. Bonds and moves are net changes, since a like atom can drop into the hole. Only these products were tried.", "from_this_surface": [{"leaves_as": "SiF₄(g)", "its_unpaired_electrons_in_r²SCAN+rVV10": 0, "energy_eV": {"r²SCAN+rVV10": 11.11, "RPBE": 8.92, "rev-vdW-DF2": 10.2, "HSE06": 10.58}, "methods_on_the_sign": "they agree", "bonds_cut": {"Si–N": 4, "Si–F": 4}, "net_bonds_gained_by_the_rest": {"Si–N": 2}, "its_ligands": "It had none of its 4 ligands, and took 4 from other atoms.", "atoms_tried": 1, "largest_move_of_the_rest_Å": 2.84, "with_the_rest_in_its_lowest_known_form": {"about": "Another calculation reached a lower structure of the remaining atoms, by taking SiF₄ off the surface with added HF (6 in the cell), in another structure of that surface. Getting there from this one may take several hops, which weren't calculated.", "energy_eV": {"r²SCAN+rVV10": 6.65, "RPBE": 5.76, "rev-vdW-DF2": 6.19, "HSE06": 6.32}}}, {"leaves_as": "NH₃(g)", "its_unpaired_electrons_in_r²SCAN+rVV10": 0, "energy_eV": {"r²SCAN+rVV10": 0.42, "RPBE": 0.07, "rev-vdW-DF2": 0.38, "HSE06": 0.22}, "methods_on_the_sign": "they agree", "its_ligands": "It had 3 of its 3 ligands already.", "atoms_tried": 12, "largest_move_of_the_rest_Å": 0.6}]}, "the_modified_layer": {"about": "All in r²SCAN+rVV10, as means over each group. For the surface's own atoms, two numbers are the values before and after the modification. Bonds are judged by distance. A back bond joins two of the starting surface's atoms, other than H and terminal groups, and counts as broken once it's 25% longer or another atom has gone into it. ICOHP (more negative for a stronger covalent bond, and not a bond energy) and the bond order ICOBI come from our DFT code's own, still provisional projection, and compare only between bonds of the same elements. Bader's charges are left out where their basins are in doubt. Löwdin's depend on the projection, and show only trends.", "added_atoms": [{"atoms": "6 F, bonded to 1 Si", "height_over_those_Å": 1.29, "Bader_charge_e": -0.89, "Löwdin_charge_e": -0.49, "F–Si": {"length_Å": 1.606, "ICOHP_eV": -8.58, "ICOBI": 0.62}}, {"atoms": "6 H, bonded to 1 N", "height_over_those_Å": 0.59, "Bader_charge_e": 0.37, "Löwdin_charge_e": 0.32, "H–N": {"length_Å": 1.016, "ICOHP_eV": -8.91, "ICOBI": 0.88}}], "lowest_and_highest_added_atom_over_the_starting_top_Å": [-1.05, 2.17], "mean_distance_to_the_nearest_like_added_atom_Å": {"F": 4.13, "H": 2.95}, "the_surface's_atoms": [{"atoms": "6 lifted N, bonded to 1 H of the added atoms", "rise_Å": 1.95, "Bader_charge_e": [-1.57, -1.11], "change_of_Löwdin_charge_e": 0.09}, {"atoms": "6 Si, bonded to 1 F of the added atoms", "rise_Å": -0.05, "Bader_charge_e": [3.22, 3.27], "change_of_Löwdin_charge_e": 0.14, "back_bonds_an_atom": {"before": 3.0, "kept": 3.0}, "kept_back_bonds": {"to": "N", "length_Å": [1.723, 1.706], "ICOHP_eV": [-8.21, -8.49], "ICOBI": [0.793, 0.813]}}], "broken_back_bonds_in_the_cell": 0, "held_by_hydrogen_bonds_alone": {"NH₃": 6}}, "levels_eV": {"about": "The edges are the highest filled and lowest empty levels on the mesh, from the vacuum over the top face. The whole slab's are often states of its untreated back, so the upper half's take only levels with a third or more of their weight above about the starting slab's middle, and can jump by 1 eV or more as a level crosses that share. They are a thin slab's, which may be surface states, and aren't the bulk's ionisation energy or electron affinity.", "edges": {"r²SCAN+rVV10": {"before": {"whole_slab": [-4.25, -0.52], "upper_half": [-4.41, -0.52]}, "after": {"whole_slab": [-5.1, -0.69], "upper_half": [-5.17, -0.69]}}, "HSE06": {"before": {"whole_slab": [-4.84, -0.63], "upper_half": [-5.01, -0.63]}, "after": {"whole_slab": [-5.74, -0.78], "upper_half": [-5.82, -0.78]}}}, "rise_of_the_vacuum_level_over_the_held_atoms'_potential": {"r²SCAN+rVV10": 0.87, "RPBE": 0.85, "rev-vdW-DF2": 0.84, "HSE06": 0.93}}, "other_structures": {"others_that_r²SCAN+rVV10_relaxed_to_within_0.01_to_0.2_eV_a_cell": 4, "some_with_other_sites_or_bonds (which needn't be the next lowest)": [{"r²SCAN+rVV10_energy_above_this_one_eV_a_cell": 1.08, "added_atoms": "6 H bonded to 1 N; 3 F bonded to 1 Si; 3 F held by hydrogen bonds alone. Broken bonds of the surface's own: 0."}, {"r²SCAN+rVV10_energy_above_this_one_eV_a_cell": 1.2, "added_atoms": "5 H bonded to 1 N; 3 F bonded to 1 Si; 2 F held by hydrogen bonds alone; 1 F bonded to 1 H; 1 H bonded to 1 F. Broken bonds of the surface's own: 0."}, {"r²SCAN+rVV10_energy_above_this_one_eV_a_cell": 1.67, "added_atoms": "6 H bonded to 1 N; 4 F bonded to 1 Si; 2 F held by hydrogen bonds alone. Broken bonds of the surface's own: 2."}]}, "structure": {"about": "Relaxed in r²SCAN+rVV10, in Cartesian Å, and without its 81 deepest atoms.", "cell": [[13.158, 0.0, 0.0], [-6.579, 11.395, 0.0], [0.0, 0.0, 29.0]], "added": ["H 2.42 11.27 13.45", "H -2.48 6.34 13.43", "H -0.04 2.98 12.99", "H -3.26 10.38 12.90", "H 12.53 0.58 12.61", "H -2.13 4.00 12.42", "F 8.59 5.21 10.26", "F 2.03 9.02 10.26", "F 10.91 1.04 10.26", "F 6.75 8.93 10.25", "F 4.35 4.87 10.25", "F 2.07 1.42 10.23"], "others": ["H 1.46 3.43 13.47", "H 10.03 2.82 12.92", "N 0.92 3.13 12.68", "N 10.97 2.99 12.56", "N 2.25 11.40 12.46", "N -2.59 6.12 12.44", "H 1.28 2.22 12.40", "H 9.59 5.89 12.30", "H 6.19 10.41 12.20", "H -4.54 11.07 12.14", "N 6.57 11.35 12.10", "H 9.67 0.40 12.07", "H 2.17 10.47 12.05", "N -3.55 10.82 12.04", "H 3.55 0.30 11.97", "H -2.44 6.99 11.93", "H 10.99 2.57 11.64", "H 7.29 0.95 11.27", "H 0.55 4.48 11.23", "H 13.04 0.19 11.12", "H -2.72 9.28 10.94", "H -0.40 5.80 10.82", "H 6.23 2.12 10.71", "H -1.19 8.78 10.55", "N -2.17 8.54 10.52", "N 0.17 5.05 10.47", "N 6.76 1.29 10.47", "H -4.04 10.61 9.83", "H 2.56 6.85 9.81", "H 9.11 3.09 9.81", "H 5.97 6.43 9.80", "H 4.56 9.55 9.78", "H -2.10 5.69 9.76", "H 4.33 1.88 9.71", "H -0.52 2.95 9.69", "H -0.48 10.67 9.64", "N -4.39 7.61 9.15", "N 8.77 0.01 9.13", "N 2.18 3.81 9.13", "Si 1.11 5.18 9.06", "Si -2.67 7.83 9.05", "Si 7.71 1.39 9.04", "Si 7.73 8.95 8.98", "Si 3.86 4.04 8.97", "Si 8.13 6.03 8.97", "Si 1.53 2.24 8.96", "Si 1.54 9.84 8.96", "N -0.16 2.35 8.96", "N -4.49 10.36 8.96", "Si 10.45 0.23 8.96", "N -0.15 10.00 8.95", "N 4.58 2.50 8.95", "N 2.12 6.55 8.94", "N 6.44 6.16 8.94", "N 4.60 10.10 8.94", "N 8.72 2.76 8.94", "N -2.00 6.27 8.93", "N 4.38 0.00 7.68", "N 4.39 7.60 7.67", "N -2.18 3.80 7.66", "Si -3.92 11.20 7.58", "Si -1.17 10.00 7.57", "Si 5.08 1.59 7.57", "Si 2.66 7.40 7.57", "Si 5.42 6.21 7.56", "Si -1.49 5.39 7.56", "Si -1.16 2.41 7.56", "Si 5.08 9.19 7.56", "Si 9.26 3.61 7.56", "N -2.19 8.61 7.56", "N 6.79 1.40 7.56", "N 0.22 5.19 7.56", "N 1.98 8.99 7.54", "N 4.38 4.82 7.54", "N 8.57 5.20 7.54", "N 1.98 1.39 7.53", "N 6.79 8.98 7.53", "N 10.96 1.02 7.53"]}, "run_times": ["r²SCAN+rVV10 relaxation of the starting surface in our DFT code, with other functionals' single points (159 atoms): 418 s on 16 vCPUs (AMD EPYC).", "r²SCAN+rVV10 relaxations of a gas in our DFT code, with other functionals' single points, 3 runs (2 to 5 atoms): 56 to 1,851 s each on 8 vCPUs (AMD EPYC).", "relaxations with the treatment undone, on the learned potential PET-MAD-S (1.6): 173 s on 16 vCPUs (AMD EPYC 9755).", "HSE06 single points in our DFT code, from r²SCAN+rVV10's states, 2 runs (159 to 171 atoms): 39 to 89 s each on one H100.", "basin hopping on the learned potentials PET-MAD-XS and PET-MAD-S (1.6), 8 runs (171 atoms): 5,147 to 12,886 s each on 16 vCPUs (AMD EPYC, Intel Xeon).", "r²SCAN+rVV10 relaxations of a coverage's candidates in our DFT code, with other functionals' single points, 4 runs (171 atoms): 1,422 to 3,417 s each on 16 vCPUs (AMD EPYC, AMD EPYC 9755).", "relaxations with a learned potential, and not DFT, 4 runs (171 atoms): 2 to 9 s each on one shared H100.", "r²SCAN+rVV10 relaxations of the surfaces that products leave behind, in our DFT code, with other functionals' single points (166 atoms): 3,983 s on 16 vCPUs (AMD EPYC 9755)."]}